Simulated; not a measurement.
{"formula": "WMo2Ru5", "space_group": "Fmm2", "property": "Bader charges", "method": {"name": "r²SCAN, with Bader's analysis of the density", "program": "our DFT code", "known_error": "In our tests on over 100 crystals, our DFT code's and VASP's mean charges of an element differed by 0.01 e in the median, and by about 0.3 e at most, in perchlorates, where our DFT code's match a calculation with all the electrons."}, "notes": ["Sites are numbered by element in the order of the structure's list, and are given only where an element's atoms differ by 0.05 e or more.", "A Bader charge is not an oxidation state: in a salt it's usually smaller, and in an alloy it also counts how the atoms share the space.", "Our own script averages the atoms' charges, and gives any maximum of the density on a bond between two like atoms of a non-metal or metalloid to those atoms.", "Electrons between the atoms, as in an electride, count as an atom's unless the density has a maximum there.", "The values leave out spin–orbit coupling."], "structure": {"cell": {"a": 5.524, "b": 8.81, "c": 9.415}, "sites": [["W", "4a", 0, 0, 0], ["Mo", "8c", 0, 0.2351, 0.3202], ["Ru", "4a", 0, 0, 0.4925], ["Ru", "8b", 0.25, 0.25, 0.0672], ["Ru", "8d", 0.2444, 0, 0.7457]], "relaxed_in": "r²SCAN", "starting_structure": "a calculated one from the Alexandria database"}, "values": {"mean_charges_e": {"W": 0.79, "Mo": 0.68, "Ru": -0.43}, "charges_of_unlike_sites_e": {"Ru1": -0.3, "Ru2": -0.45, "Ru3": -0.47}, "mean_basin_volumes_Å3": {"W": 13.8, "Mo": 13.1, "Ru": 14.9}}, "ground_state": {"method": "r²SCAN", "program": "our DFT code", "energy_above_hull_meV_per_atom": 29, "magnetic_order": "none"}, "run_times": {"this_property": ["Our DFT code, r²SCAN single point with Bader charges (8 atoms, 768 k-points): 53 s on 4 vCPUs (AMD EPYC)."]}}